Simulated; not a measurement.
{"formula": "C16H12BrNO3", "space_group": "P2_1", "property": "relaxed structure and formation energy", "method": {"name": "r²SCAN+rVV10", "program": "dft", "known_error": "On molecular and organic crystals with hydrogen in our tests, none with a Hubbard U, it put 14 formation energies 0.1 eV per atom below their measured enthalpies, and made volumes 5% too small, on average. Its competing phases and elements may have used any of our builds. Put on one zero, their energies agreed within 0.13 meV per atom in nine of ten, but about one magnetic run in fifty ended in another state."}, "notes": ["The hull is built from a list of measured and predicted phases of these elements, in the same method. Most of those were relaxed by a learned potential and then loosely by DFT, which in a few left the potential's cell as it was.", "The formation energy leaves out zero-point energy, which matters with so much hydrogen, and in our tests those of compounds rich in N–H bonds lay 0.06 to 0.19 eV per atom below their measured enthalpies.", "The cohesive energy is relative to free atoms, and not to free molecules.", "An organic compound can lie far above the hull and still keep, since its bonds change only over high barriers.", "The groups are judged by their atoms' distances, and leave out bonds to metals.", "A label such as C1 counts that element's sites, in the structure's order.", "The formation energy is relative to graphite, H₂ molecules, O₂ molecules, N₂ molecules and solid Br₂.", "Our list of phases has no other structure of this formula, so none was compared.", "In a crystal of molecules, the gap in r²SCAN+rVV10 was typically 35 to 45% narrower than by G₀W₀ in our tests."], "structure": {"cell": {"a": 7.905, "b": 6.116, "c": 14.145, "beta": 103.04}, "sites": [["C", "2a", -0.009, 0, 0.1526], ["C", "2a", 0.0449, 0.7157, 0.8774], ["C", "2a", 0.0759, 0.3365, 0.087], ["C", "2a", 0.1315, 0.6577, 0.6265], ["C", "2a", 0.1364, 0.3605, 0.814], ["C", "2a", 0.1483, 0.9047, 0.1452], ["C", "2a", 0.2583, 0.3153, 0.6642], ["C", "2a", 0.2338, 0.241, 0.0843], ["C", "2a", 0.2623, 0.4545, 0.7566], ["C", "2a", 0.2318, 0.6899, 0.383], ["C", "2a", 0.2704, 0.0245, 0.111], ["C", "2a", 0.3123, 0.8888, 0.4121], ["C", "2a", 0.3175, 0.5321, 0.3405], ["C", "2a", 0.4356, 0.2736, 0.6444], ["C", "2a", 0.5169, 0.0741, 0.6733], ["C", "2a", 0.5216, 0.4307, 0.6012], ["H", "2a", 0.0467, 0.503, 0.0636], ["H", "2a", 0.084, 0.4043, 0.5261], ["H", "2a", 0.1665, 0.7922, 0.8739], ["H", "2a", 0.1033, 0.6555, 0.3939], ["H", "2a", 0.196, 0.1586, 0.6711], ["H", "2a", 0.1762, 0.7376, 0.1688], ["H", "2a", 0.2465, 1.0111, 0.4464], ["H", "2a", 0.2551, 0.3763, 0.3186], ["H", "2a", 0.3916, 0.4593, 0.8039], ["H", "2a", 0.3906, 0.9489, 0.1041], ["H", "2a", 0.449, 0.9518, 0.7064], ["H", "2a", 0.4587, 0.5847, 0.5766], ["O", "2a", 0.0562, 0.8165, 0.5847], ["O", "2a", 0.1459, 0.1652, 0.8304], ["O", "2a", 0.2184, 0.6715, 0.7214], ["N", "2a", 0.1471, 0.4551, 0.5936], ["Br", "2a", 0.4084, 0.4157, 0.0486]], "relaxed_in": "r²SCAN+rVV10", "before_relaxation": {"source": "a measured one from the Crystallography Open Database", "space_group": "P2_1", "cell": {"a": 7.994, "b": 6.221, "c": 14.801, "beta": 103.38}, "sites": [["C", "2a", 0.004, 0, 0.1539], ["C", "2a", 0.0334, 0.7093, 0.8762], ["C", "2a", 0.0826, 0.3275, 0.0878], ["C", "2a", 0.1094, 0.6414, 0.6251], ["C", "2a", 0.1195, 0.3604, 0.8119], ["C", "2a", 0.1608, 0.9088, 0.1468], ["C", "2a", 0.2342, 0.3084, 0.667], ["C", "2a", 0.238, 0.2342, 0.0852], ["C", "2a", 0.238, 0.449, 0.7535], ["C", "2a", 0.2679, 0.665, 0.3795], ["C", "2a", 0.2774, 0.0277, 0.1132], ["C", "2a", 0.3419, 0.8583, 0.409], ["C", "2a", 0.3491, 0.5219, 0.3359], ["C", "2a", 0.4112, 0.26, 0.6495], ["C", "2a", 0.4888, 0.0678, 0.6787], ["C", "2a", 0.4959, 0.4069, 0.6057], ["H", "2a", 0.0565, 0.4665, 0.0659], ["H", "2a", 0.088, 0.4196, 0.5389], ["H", "2a", 0.1374, 0.7709, 0.8721], ["H", "2a", 0.1603, 0.6316, 0.3896], ["H", "2a", 0.1745, 0.1732, 0.6725], ["H", "2a", 0.1858, 0.7671, 0.1649], ["H", "2a", 0.2849, 0.9565, 0.4386], ["H", "2a", 0.2963, 0.3918, 0.3155], ["H", "2a", 0.3558, 0.4549, 0.7915], ["H", "2a", 0.3823, 0.9682, 0.1095], ["H", "2a", 0.4331, 0.968, 0.7082], ["H", "2a", 0.4446, 0.5382, 0.586], ["O", "2a", 0.0385, 0.7959, 0.5831], ["O", "2a", 0.1312, 0.1709, 0.8292], ["O", "2a", 0.1873, 0.6598, 0.7178], ["N", "2a", 0.1269, 0.4422, 0.597], ["Br", "2a", 0.4053, 0.4067, 0.0462]]}}, "values": {"formation_energy_eV_per_atom": -0.164, "energy_above_hull_meV_per_atom": 256, "cohesive_energy_eV_per_atom": 5.2, "band_gap_eV": 3.09, "gap_is_direct": false, "least_direct_gap_eV": 3.16, "density_g_per_cm3": 1.73, "volume_Å3_per_atom": 10.09, "magnetic_order": "none", "covalent_groups_of_non_metals_per_formula_unit": {"C16H12BrNO3": 1}, "dimensions_of_bonding": 0, "is_polar": true, "nearest_neighbours_Å": {"H–N": 1.02, "C–H": 1.08, "C–O": 1.22, "C–C": 1.38, "C–Br": 1.9}, "neighbours": {"C1 and C14": "3 C at 1.39 to 1.51 Å", "C2, C3, C6, C10, C11, C12, C13, C15 and C16": "1 H at 1.08 to 1.09 Å and 2 C at 1.38 to 1.40 Å (C–C–C 119 to 121°)", "C4": "2 O at 1.22 and 1.37 Å and 1 N at 1.34 Å", "C5": "1 O at 1.22 Å and 2 C at 1.48 and 1.53 Å", "C7": "1 H at 1.09 Å, 1 N at 1.45 Å and 2 C at 1.51 and 1.55 Å", "C8": "2 C at 1.39 Å (122° apart) and 1 Br at 1.90 Å", "C9": "1 H at 1.09 Å, 1 O at 1.43 Å and 2 C at 1.53 and 1.55 Å", "H1, H3, H4, H5, H6, H7, H8, H9, H10, H11 and H12": "1 C at 1.08 to 1.09 Å", "H2": "1 N at 1.02 Å, facing 1 O at 1.79 Å (N–H···O 171°)", "O1 and O2": "1 C at 1.22 Å", "O3": "2 C at 1.37 and 1.43 Å (108° apart)", "N": "1 H at 1.02 Å and 2 C at 1.34 and 1.45 Å (C–N–C 113°)", "Br": "1 C at 1.90 Å"}, "lowest_mixture_of_other_formulas": [{"formula": "C", "share_of_atoms": 0.47}, {"formula": "H2O", "space_group": "R-3", "share_of_atoms": 0.273, "formation_energy_eV_per_atom": -1.067, "structure_is_from": "the Materials Project"}, {"formula": "NH4Br", "space_group": "P-43m", "share_of_atoms": 0.182, "formation_energy_eV_per_atom": -0.6, "structure_is_from": "the Materials Project"}, {"formula": "CH4", "space_group": "I-43m", "share_of_atoms": 0.076, "formation_energy_eV_per_atom": -0.258, "structure_is_from": "the Materials Project"}], "energy_above_that_mixture_meV_per_atom": 256}, "measured": ["Measured at 298 K: a = 7.994 Å, b = 6.221 Å, c = 14.801 Å and β = 103.38° (Journal of Organic Chemistry, 2012; COD 4026906). The relaxed volume is 7.0% smaller. In the measured cell, the relaxed fractional coordinates put the farthest atom 0.48 Å from its measured place."], "notes_on_the_results": {"notes": ["DFT reaches this structure both by itself and after a learned potential has taken the relaxation's first steps. No distortion of lower symmetry was looked for, except any that an order of spins or orbitals brings, so the crystal may be unstable against one.", "Its volume ends 7% smaller than in the measured structure from which it began. The calculation leaves out thermal and zero-point expansion.", "The strongest bonds, judged by their lengths, form separate C₁₆H₁₂O₃NBr groups, and the shortest contact between those is H–O at 1.79 Å. Between atoms other than H it is O–N at 2.80 Å.", "No moments survive from a start with parallel spins.", "The band gap is indirect, from the zone-boundary point k = (0, 0, 0.5) to the zone-boundary point k = (0.5, 0, −0.5). The least direct gap lies at the zone-boundary point k = (0.5, 0, 0). Here k is in the reciprocal axes of the conventional cell."]}, "run_times": {"relaxation_and_ground_state": ["The learned potential PET-MAD, first guess at the structure, which DFT may not use (66 atoms): 57 s on 4 vCPUs (AMD EPYC).", "r²SCAN+rVV10 single point, 2 runs (66 atoms, 12 k-points, spin-polarised): 29 to 34 s each on 16 vCPUs (Intel Xeon).", "r²SCAN+rVV10 relaxation, 4 runs (66 atoms): from 23 s (18 k-points, 2 steps) to 71 s (12 k-points, 14 steps) on 16 vCPUs (Intel Xeon), summing to 3.1 min.", "r²SCAN+rVV10 single point with band energies, 3 runs (66 atoms, 18 k-points): from 36 s (bands at 14 k-points) to 63 s (bands at 89 k-points) on 16 vCPUs (Intel Xeon), summing to 2.6 min.", "Together these used 1.9 vCPU-hours."]}}